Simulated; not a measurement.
{"formula": "Y3CuSiS7", "space_group": "P6_3", "property": "electric field gradients and quadrupole couplings", "method": {"name": "r²SCAN", "program": "dft", "known_error": "In our tests on 74 crystals, 83 quadrupole couplings of various elements lay typically 10% from the measured ones, and within 25% four times in five, though small ones can be far off."}, "notes": ["The gradients are for atoms at rest. Vzz is the tensor's principal value of largest size. A coupling is the size of eQVzz/h, for the isotope's tabulated quadrupole moment Q (Stone, IAEA, INDC(NDS)-0833, 2021). A site's number counts its element's sites in the structure's order.", "The remaining notes are on the crystal's structure and ground state.", "r²SCAN puts Cu's and Ag's filled d levels too high, so such a compound's gap is typically 0.6 to 1.1 eV too narrow, and can close."], "caution": "Some of these results are doubtful; see the notes after them.", "structure": {"cell": {"a": 9.887, "c": 5.704}, "sites": [["Y", "6c", 0.1291, 0.3574, 0], ["Cu", "2a", 0, 0, 0.4558], ["Si", "2b", "1/3", "2/3", 0.5892], ["S", "2b", "1/3", "2/3", 0.2209], ["S", "6c", 0.0941, 0.2565, 0.4713], ["S", "6c", 0.1072, 0.5835, 0.7375]], "relaxed_in": "r²SCAN", "starting_structure": "a calculated one from the Materials Project"}, "values": {"sites": {"Y": {"Vzz_1e21_V_per_m2": -5.34, "asymmetry": 0.75}, "Cu": {"Vzz_1e21_V_per_m2": 9.13, "asymmetry": 0.0, "Vzz_axis": "along c", "isotope": "63Cu", "quadrupole_coupling_size_MHz": 48.6, "highest_NQR_line_MHz": 24.3}, "Si": {"Vzz_1e21_V_per_m2": -0.92, "asymmetry": 0.0}, "S1": {"Vzz_1e21_V_per_m2": 9.32, "asymmetry": 0.0, "isotope": "33S", "quadrupole_coupling_size_MHz": 15.6, "highest_NQR_line_MHz": 7.82}, "S2": {"Vzz_1e21_V_per_m2": 2.41, "asymmetry": 0.99, "isotope": "33S", "quadrupole_coupling_size_MHz": 4.05, "highest_NQR_line_MHz": 2.33}, "S3": {"Vzz_1e21_V_per_m2": 9.65, "asymmetry": 0.15, "isotope": "33S", "quadrupole_coupling_size_MHz": 16.2, "highest_NQR_line_MHz": 8.12}}}, "ground_state": {"method": "r²SCAN", "program": "dft", "energy_above_hull_meV_per_atom": 0, "magnetic_order": "none"}, "notes_on_the_results": {"notes": ["By Löwdin's projections, Cu's d orbitals hold 9.75 electrons, and dxy + dx²−y² − (dxz + dyz)/2 − dz² is −0.10, with z along the axis of Vzz. These counts move charge from anions to cations, so they compare only between sites with like neighbours, and to about 0.03 electron. A positive imbalance makes Vzz more positive, but uneven p orbitals, which aren't counted, often outweigh it.", "Where the asymmetry is near 1, Vzz's sign and axis say little."]}, "run_times": {"this_property": ["r²SCAN single point with electric field gradients (24 atoms, 112 k-points): 15 s on 16 vCPUs (AMD EPYC).", "r²SCAN single point (24 atoms, 112 k-points): 15 s on 16 vCPUs (AMD EPYC).", "Together these used 8.0 vCPU-minutes."]}}